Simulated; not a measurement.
{"formula": "La2PtO4", "space_group": "Cmce", "property": "refractive index and optical absorption", "method": {"name": "r²SCAN by independent particles, moved to HSE06's gap, without excitons, local fields, phonons or spin–orbit coupling", "program": "dft", "known_error": "In our tests on 54 crystals with direct gaps over 1.2 eV, it missed the refractive index measured below the gap by 3% on average, while Abbe numbers were about a quarter too high, and absorption near the edge was often only half the measured."}, "notes": ["The onsets share the error of HSE06's gap. We have no test on such crystals, and in our tests on nine compounds of Pd, Pt or Ir without moments, none an oxide, fluoride or chloride, HSE06 missed the measured gap by 0.3 eV on average, either way.", "The remaining notes are on the crystal's structure and ground state.", "With spin–orbit coupling a gap in r²SCAN is usually too narrow, so it needn't be nearer the real one than the gap without."], "caution": "Some of these results are doubtful; see the notes after them.", "values": {"refractive_index_at_long_wavelengths": 2.4, "electronic_permittivity": 5.77, "refractive_index_at_589_nm": 2.64, "refractive_index_at_589_nm_by_polarisation": {"along a": 2.2, "along b": 2.83, "along c": 2.83}, "birefringence_at_long_wavelengths": 0.373, "birefringence_at_589_nm": 0.627, "abbe_number": null, "onset_of_direct_absorption_at_1_per_μm_eV": 2.65, "onset_above_band_gap_eV": 0.7, "onset_of_direct_absorption_at_10_per_μm_eV": 2.68, "direct_absorption_at_589_nm_per_μm": 0.014, "efficiency_of_an_ideal_solar_cell_0.5_μm_thick_by_direct_absorption_percent": 7.3}, "structure": {"cell": {"a": 13.118, "b": 5.709, "c": 5.706}, "sites": [["La", "8d", 0.3454, 0, 0], ["Pt", "4a", 0, 0, 0], ["O", "8e", 0.25, 0.2427, 0.25], ["O", "8f", 0, 0.1941, 0.6941]], "relaxed_in": "r²SCAN", "starting_structure": "a calculated one from the Alexandria database"}, "ground_state": {"method": "r²SCAN", "program": "dft", "energy_above_hull_meV_per_atom": 36, "magnetic_order": "none"}, "notes_on_the_results": {"notes": ["Every transition is moved up by 1.09 eV, which makes the least direct gap 1.96 eV, as in HSE06. That is also its band gap.", "The transition across r²SCAN's least direct gap, at Γ, is forbidden or nearly so: its Kane energy 2|p|²/m is under 0.01 eV. The first transition at that point whose mean Kane energy is 1 eV or more lies 1.84 eV higher.", "Direct absorption that is under 1 per μm, but can still matter in a thick piece, begins at the least direct gap of 1.96 eV.", "Some polarisation reaches 1 per μm at 2.64 eV, and at 3.14 eV all of them do, a spread of 0.50 eV. By axis, it is first reached at 3.14 eV along a, 2.64 eV along b and 2.64 eV along c.", "Up to 9 eV, the mean ε₂, smoothed, has peaks of 5.9 at 2.8 eV, 3.1 at 3.4 eV and 6.9 at 6.7 eV.", "Light of 589 nm lies above the direct gap, so the index there is the real part of a complex one, which we haven't tested and which can change fast with the wavelength. The mean index rises by 0.4833 from 656 to 486 nm, for an Abbe number of 3.4, which doesn't count, since the crystal absorbs at or near those wavelengths.", "Sunlight (AM1.5G) offers 15.7 mA/cm² above the band gap of 1.95 eV, of which a film 500 nm thick on a mirror, with no reflection at its front, absorbs 4.9. With only the radiative loss of a perfect absorber with that gap, a film's efficiency would be 7.3%. That is as uncertain as the absorption near the edge.", "The shift exceeds the gap that it corrects, so the strength of the absorption near the edge is uncertain. If p, d or f levels of Pt form a band edge, spin–orbit coupling mixes them, which can brighten a weak or forbidden transition, though not one that parity forbids, and can shrink the spread between polarisations. r²SCAN misplaces the f levels of La, so the transitions from or to them are unreliable.", "Spin–orbit coupling, which is left out, narrows the least direct gap by 0.18 eV, and may move the onsets by as much. The absorption at 589 nm could then be much stronger.", "The remaining notes are on the crystal's structure and ground state.", "Learned potentials relaxed some other structures of this formula and put them higher, and DFT didn't calculate them, so one may still be lower.", "In our tests on compounds of Rh, Ir, Pd, Pt or Au with oxygen or a halogen, so narrow a gap in r²SCAN was typically 45 to 65% narrower than HSE06's, which may itself be too wide."]}, "run_times": {"this_property": ["HSE06 single point with band energies (14 atoms, 90 k-points, bands at 3 k-points): 35 s on 16 vCPUs (AMD EPYC).", "r²SCAN single point with independent-particle optics, 2 runs (14 atoms, 144 k-points): 27 s (1 k-point for the optics, 77 empty bands) and 22 min (103 empty bands) on 4 vCPUs (Intel Xeon 6975P-C).", "Together these used 99 vCPU-minutes."]}}